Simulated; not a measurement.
{"formula": "HfTi2Sn", "space_group": "Cmcm", "property": "relaxed structure and formation energy", "method": {"name": "r²SCAN", "program": "dft", "known_error": "On alloys and other crystals with few anions or none in our tests, it missed measured formation enthalpies by 0.05 eV per atom and volumes by 1.5% on average. Its competing phases and elements may have used any of our builds. Put on one zero, their energies agreed within 0.13 meV per atom in nine of ten, but about one magnetic run in fifty ended in another state."}, "notes": ["A learned potential took the relaxation's first steps, and DFT finished it. No distortion of lower symmetry was looked for, except any that an order of spins or orbitals brings, so the crystal may be unstable against one.", "The values with spin–orbit coupling rest on a further run, with no atom moved and the spins started along c. All the others leave it out.", "The hull is built from a list of measured and predicted phases of these elements, in the same method. Most of those were relaxed by a learned potential and then loosely by DFT, which in a few left the potential's cell as it was.", "In our tests the cohesive energies of 22 transition metals missed by 0.4 eV per atom on average, and a compound carries its elements' errors in proportion.", "The states at the Fermi level are averaged over about 0.1 eV.", "The formation energy is relative to hcp Hf, ω-Ti (lower in r²SCAN than its usual form) and grey Sn.", "r²SCAN puts grey tin, the reference for Sn, about 0.1 eV per atom too far below white tin, the metal (against the real difference in Mehl et al., arXiv:2010.07168). So a metal's formation energy can be about 0.1 eV too high for each Sn atom, as our fit to measured intermetallics also finds, with a wide scatter. That changes its energy above the hull only where elemental Sn is a competing phase."], "caution": "Some of these results are doubtful; see the notes after them.", "structure": {"cell": {"a": 6.445, "b": 9.85, "c": 4.841}, "sites": [["Hf", "4c", 0, 0.1257, 0.25], ["Ti", "8g", 0.2215, 0.4059, 0.25], ["Sn", "4c", 0, 0.6715, 0.25]], "relaxed_in": "r²SCAN", "before_relaxation": {"source": "a calculated one, made by putting other elements into a structure from the Materials Project or the Crystallography Open Database and relaxing it with the learned potential PET-OMat", "space_group": "Cmcm", "cell": {"a": 6.436, "b": 9.871, "c": 4.848}, "sites": [["Hf", "4c", 0, 0.1274, 0.25], ["Ti", "8g", 0.2198, 0.4063, 0.25], ["Sn", "4c", 0, 0.6722, 0.25]]}}, "values": {"formation_energy_eV_per_atom": -0.345, "energy_above_hull_meV_per_atom": 0, "cohesive_energy_eV_per_atom": 5.09, "band_gap_eV": 0.0, "states_at_fermi_level_per_eV_per_atom": 0.36, "unenhanced_sommerfeld_coefficient_mJ_per_K2_per_mol_of_atoms": 0.85, "density_g_per_cm3": 8.49, "volume_Å3_per_atom": 19.21, "magnetic_order": "antiferromagnetic", "kind_of_order_is_decided_in_this_method": true, "net_moment_μB_per_formula_unit": 0.0, "formation_energy_with_spin_orbit_eV_per_atom": -0.345, "band_gap_with_spin_orbit_eV": 0.0, "states_at_fermi_level_with_spin_orbit_per_eV_per_atom": 0.37, "dimensions_of_bonding": 3, "is_polar": false, "nearest_neighbours_Å": {"Hf–Ti": 2.81, "Ti–Sn": 2.91}, "neighbours": {"Hf": "8 Ti (2 at 2.81, 4 at 3.03 and 2 at 3.11 Å), 4 Sn (2 at 3.14 and 2 at 3.25 Å) and 2 Hf at 3.46 Å", "Ti": "4 Hf (1 at 2.81, 2 at 3.03 and 1 at 3.11 Å), 3 Ti (1 at 2.85 and 2 at 3.05 Å) and 4 Sn (2 at 2.91, 1 at 2.92 and 1 at 2.98 Å)", "Sn": "8 Ti (4 at 2.91, 2 at 2.92 and 2 at 2.98 Å) and 4 Hf (2 at 3.14 and 2 at 3.25 Å) [anticuboctahedron]"}, "lowest_mixture_of_other_formulas": [{"formula": "Ti3Sn", "space_group": "Pm-3n", "share_of_atoms": 0.571, "formation_energy_eV_per_atom": -0.344, "structure_is_by_analogy": true}, {"formula": "Hf3Ti2Sn3", "space_group": "P6_3/mcm", "share_of_atoms": 0.286, "formation_energy_eV_per_atom": -0.482, "structure_is_by_analogy": true}, {"formula": "Hf", "share_of_atoms": 0.143}], "energy_above_that_mixture_meV_per_atom": -11}, "notes_on_the_results": {"notes": ["Another structure of this formula, one from Alexandria in space group Cmcm too but with its atoms arranged differently, lies 23 meV per atom above the crystal.", "Only some starts reach its moments, and DFT often gives such a metal moments that the real one lacks, so this one's may not be real."]}, "run_times": {"relaxation_and_ground_state": ["The learned potential PET-MAD, first guess at the structure, which DFT may not use (8 atoms): 9 s on 4 vCPUs (Intel Xeon).", "r²SCAN single point, 19 runs: from 6 s (8 atoms, 216 k-points, light settings) to 89 s (16 atoms, 108 k-points, spin-polarised, light settings) on 4 vCPUs, summing to 10 min.", "r²SCAN relaxation, 3 runs (6 steps): from 14 s (8 atoms, 240 k-points) to 90 s (16 atoms, 120 k-points, spin-polarised) on 4 vCPUs, summing to 2.1 min.", "r²SCAN single point (8 atoms, 216 k-points, spin-polarised, light settings): 5.5 min on 4 vCPUs (Intel Xeon Platinum 8488C).", "r²SCAN single point with band energies (16 atoms, 288 k-points, bands at 162 k-points, spin-polarised): 2.4 min on 4 vCPUs (AMD EPYC 9R45).", "r²SCAN single point with density of states (16 atoms, 90 k-points, 720-point k-mesh for the density of states, spin-polarised): 3.7 min on 4 vCPUs (Intel Xeon Platinum 8259CL).", "r²SCAN+SOC single point with density of states (16 atoms, 90 k-points, 720-point k-mesh for the density of states): 16 min on 16 vCPUs (AMD EPYC).", "Together these used 5.9 vCPU-hours."]}}